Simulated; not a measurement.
{"material": "amorphous Zr₅₆Cu₃₇Al₇", "family": "amorphous metals", "design": {"base": "Zr", "second": "Cu", "second_percent": 37, "third": "Al", "third_percent": 7, "fourth": null, "fourth_percent": 0}, "nominal_atomic_percent": {"Al": 7.0, "Cu": 37.0, "Zr": 56.0}, "method": "One cell of this glass, which learned potentials quenched from the melt and DFT then relaxed. One cell's values scatter about the glass's. So fast a quench leaves more disorder than a real glass has, and the composition may really crystallise or unmix. VASP then calculated the cells in r²SCAN at one k-point, without spin. A cell counts as relaxed if no force is over 0.15 eV/Å. For the moduli, our DFT code relaxed the atoms of this cell further, to a tolerance of 0.01 eV/Å, in r²SCAN at one k-point, at VASP's volume and with spin treated as in VASP. No atom moved by more than 0.07 Å. Our DFT code then relaxed the atoms again under each of six strains, at ±1%. A cell gives no moduli if an atom then moves by over 0.15 Å. One k-point is coarse for a metal, so a finer mesh could move the moduli either way. The moduli are Voigt's averages, an upper bound. Neighbours are counted within the mean of their solid-angle shells, and their means are over the atoms. The mean bond length averages each kind of bond's median. The formation energy is from the elements' crystals and molecules, whose runs had their own cutoff and k-meshes, with no correction.", "check_against_measurements": {"summary": "Against measurements on amorphous metals, this method's mean error, and its root-mean-square error in a change, were: density 3% high and 9% (31 cases); Young's modulus 9% low and 17% (58 cases, and 2 with no value). Over amorphous materials of all sorts, they were 1% high and 2% for 50 bond lengths, and 1% high and 13% for 53 coordination numbers. No formation energy or thermal conductivity was compared. Magnetisations were compared almost only for alloys rich in Fe, Co and Ni. The spins start parallel, so a dilute alloy can keep a moment here and really be no ferromagnet, as Co₄₅Y₅₅ did, with 0.12 T. Moduli for which DFT relaxed the atoms under strain, as here, weren't compared with measurements. In those that were, a learned potential proposed how the atoms shift, which relaxes them less fully, and so gives stiffer values. So this record's method is probably further below measured moduli, on average, than that comparison shows.", "properties": {"density": {"bar": "missed, with an error in a change of 9%, against a bar of 5.5% and 80% for predicting no change", "least_change_taken_as_resolved": "10%"}, "Young's modulus": {"bar": "unchecked", "least_change_taken_as_resolved": "22%"}}}, "atoms_in_the_cell": {"Al": 7, "Cu": 37, "Zr": 56}, "density_g_per_cm3": 6.911, "youngs_modulus_gpa": 71.627, "mean_coordination": 12.38, "mean_bond_length_angstrom": 2.969, "formation_energy_ev_per_atom": -0.088, "bulk_modulus_gpa": 111.447, "shear_modulus_gpa": 25.712, "failures": [], "structure_from_the_learned_potential": {"cubic_cell_side_angstrom": 12.247, "positions_angstrom": {"Al": [[1.25, 10.503, 2.599], [11.998, 5.127, 0.97], [2.429, 4.384, 9.952], [7.3, 8.916, 9.522], [3.39, 1.325, 1.048], [8.134, 5.792, 3.676], [7.157, 7.471, 1.706]], "Cu": [[6.579, 2.985, 11.635], [10.954, 9.904, 1.508], [9.404, 5.968, 11.853], [8.291, 0.048, 4.437], [7.635, 2.548, 7.077], [3.713, 10.479, 3.793], [7.216, 7.981, 4.14], [9.584, 7.507, 4.673], [3.069, 2.845, 7.699], [0.499, 9.89, 9.766], [6.888, 10.322, 5.125], [11.223, 1.619, 10.614], [3.108, 5.301, 7.746], [3.662, 1.516, 5.677], [0.789, 10.244, 0.181], [5.857, 2.448, 1.695], [6.676, 6.028, 5.686], [6.282, 1.056, 5.558], [5.741, 9.512, 7.695], [5.162, 1.377, 7.789], [9.634, 0.352, 9.0], [3.853, 6.321, 10.395], [11.093, 1.202, 0.954], [2.732, 0.299, 8.034], [4.939, 8.543, 10.199], [1.776, 5.964, 11.838], [8.133, 4.36, 10.326], [11.622, 3.321, 5.056], [5.53, 9.162, 2.761], [2.532, 0.356, 3.424], [4.14, 6.052, 5.58], [8.004, 11.184, 10.426], [8.896, 1.063, 11.458], [8.699, 11.335, 0.676], [1.103, 0.253, 1.19], [7.42, 5.02, 7.969], [0.281, 9.414, 7.32]], "Zr": [[6.61, 6.542, 11.232], [6.405, 9.725, 0.128], [2.331, 5.221, 2.332], [8.614, 9.961, 2.984], [4.535, 11.438, 6.353], [2.856, 9.673, 8.199], [7.68, 11.572, 7.416], [1.302, 7.085, 9.046], [11.308, 12.183, 3.504], [5.095, 11.194, 9.719], [1.958, 12.025, 10.765], [0.165, 4.651, 7.253], [2.254, 4.241, 5.24], [5.406, 4.153, 9.454], [10.154, 10.588, 5.917], [11.738, 8.891, 4.164], [11.089, 7.329, 7.011], [2.658, 8.027, 3.521], [7.125, 1.494, 9.508], [10.032, 7.008, 1.959], [10.891, 11.393, 11.274], [9.014, 8.807, 11.928], [4.06, 2.761, 3.461], [9.239, 6.564, 9.25], [10.049, 9.611, 8.881], [11.555, 7.897, 11.258], [0.787, 7.826, 1.479], [0.87, 2.517, 2.883], [1.765, 7.286, 6.169], [7.267, 3.113, 4.124], [1.568, 10.785, 5.426], [5.771, 12.072, 3.071], [8.063, 8.237, 6.772], [9.893, 3.099, 8.64], [4.204, 4.171, 0.213], [1.042, 1.456, 5.911], [9.953, 3.378, 12.091], [8.49, 1.321, 2.008], [9.321, 4.883, 6.064], [4.23, 7.33, 0.883], [5.286, 6.85, 8.071], [7.523, 4.493, 1.291], [4.893, 8.512, 5.39], [0.828, 2.244, 9.013], [12.069, 11.926, 8.084], [10.054, 3.747, 2.94], [11.791, 4.863, 10.239], [12.036, 5.924, 4.1], [3.665, 10.655, 0.996], [9.843, 1.577, 5.93], [5.271, 5.61, 3.238], [2.557, 8.755, 11.131], [3.931, 1.811, 10.262], [5.351, 3.724, 6.32], [1.115, 2.803, 12.067], [6.072, 0.436, 12.247]]}}, "structure_relaxed_by_dft": {"cubic_cell_side_angstrom": 12.249, "positions_angstrom": {"Al": [[1.305, 10.448, 2.599], [11.972, 5.091, 1.007], [2.433, 4.381, 9.926], [7.323, 8.885, 9.547], [3.389, 1.421, 1.062], [8.146, 5.833, 3.675], [7.164, 7.478, 1.703]], "Cu": [[6.575, 3.016, 11.622], [10.968, 9.784, 1.478], [9.477, 5.944, 11.848], [8.265, 0.045, 4.355], [7.616, 2.611, 7.129], [3.69, 10.414, 3.733], [7.201, 7.989, 4.14], [9.585, 7.59, 4.667], [3.049, 2.835, 7.7], [0.484, 9.872, 9.733], [6.936, 10.341, 5.143], [11.258, 1.583, 10.658], [3.113, 5.26, 7.728], [3.63, 1.471, 5.705], [0.811, 10.259, 0.2], [5.856, 2.472, 1.707], [6.672, 6.019, 5.676], [6.337, 1.059, 5.548], [5.735, 9.46, 7.728], [5.199, 1.395, 7.802], [9.673, 0.318, 9.023], [3.842, 6.341, 10.393], [11.128, 1.259, 1.017], [2.733, 0.311, 7.998], [4.982, 8.539, 10.205], [1.784, 5.966, 11.821], [8.095, 4.376, 10.308], [11.645, 3.402, 5.07], [5.542, 9.15, 2.765], [2.549, 0.334, 3.415], [4.115, 6.086, 5.582], [8.023, 11.162, 10.445], [8.915, 1.011, 11.467], [8.7, 11.309, 0.73], [1.153, 0.245, 1.185], [7.411, 5.113, 7.962], [0.263, 9.406, 7.303]], "Zr": [[6.548, 6.492, 11.254], [6.402, 9.747, 0.152], [2.334, 5.19, 2.295], [8.676, 9.927, 3.009], [4.578, 11.428, 6.383], [2.9, 9.617, 8.172], [7.691, 11.578, 7.471], [1.259, 7.069, 9.069], [11.289, 12.077, 3.49], [5.11, 11.21, 9.726], [1.954, 11.987, 10.684], [0.16, 4.636, 7.319], [2.223, 4.27, 5.172], [5.377, 4.15, 9.372], [10.064, 10.669, 5.915], [11.8, 8.92, 4.21], [11.059, 7.293, 7.011], [2.614, 7.899, 3.579], [7.135, 1.493, 9.531], [10.051, 6.996, 1.97], [10.906, 11.364, 11.342], [8.988, 8.737, 11.914], [4.049, 2.739, 3.511], [9.278, 6.567, 9.285], [10.051, 9.591, 8.895], [11.504, 7.964, 11.253], [0.795, 7.815, 1.428], [0.835, 2.499, 2.891], [1.739, 7.255, 6.219], [7.272, 3.178, 4.13], [1.634, 10.807, 5.438], [5.719, 12.069, 3.084], [8.079, 8.221, 6.795], [9.899, 3.095, 8.673], [4.221, 4.258, 0.181], [0.989, 1.474, 5.88], [9.906, 3.368, 12.056], [8.434, 1.356, 2.012], [9.304, 4.882, 6.066], [4.226, 7.421, 0.926], [5.277, 6.838, 8.065], [7.545, 4.56, 1.305], [4.897, 8.542, 5.408], [0.833, 2.194, 9.035], [12.088, 11.923, 8.038], [10.041, 3.705, 2.944], [11.815, 4.84, 10.298], [12.077, 5.984, 4.082], [3.669, 10.743, 0.901], [9.77, 1.672, 5.786], [5.25, 5.6, 3.227], [2.584, 8.855, 11.054], [3.93, 1.815, 10.284], [5.331, 3.726, 6.289], [1.122, 2.808, 12.088], [6.07, 0.42, 0.0]]}}, "run_times": ["tight r²SCAN relaxation in our DFT code, 6 runs (100 atoms): 45 to 145 s each on 16 vCPUs (AMD EPYC, Intel Xeon).", "r²SCAN relaxations in our DFT code at a strain of each sign, 23 runs (100 atoms): 78 to 258 s each on 16 vCPUs (AMD EPYC, Intel Xeon)."]}